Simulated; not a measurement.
{"formula": "SrCuScS3", "space_group": "Cmcm", "property": "large polarons", "method": {"name": "r²SCAN, by Fröhlich's model and Feynman's solution of it, from the band masses, the Born charges and the vibrations at Γ", "program": "dft", "known_error": "In our tests on six simple semiconductors and halides, the electrons' coupling lay within 20% of the value that follows from measurements in five (listed by Devreese, arXiv:cond-mat/0004497) and was half of it in CuCl (whose measured phonon we took from memory), and holes, edges of d or f bands and compounds of Pb, Bi or Po weren't tested."}, "notes": ["Masses are in electron masses, at the polar phonons' energy from each band edge, and α is the Fröhlich coupling. The model leaves out short-range forces, which can trap a carrier whatever its α.", "Here k is in the reciprocal vectors of the cell that is given.", "The remaining notes are on the crystal's structure and ground state.", "r²SCAN puts Cu's and Ag's filled d levels too high, so such a compound's gap is typically 0.6 to 1.1 eV too narrow, and can close."], "caution": "Some of these results are doubtful; see the notes after them.", "structure": {"cell": {"a": 3.827, "b": 12.906, "c": 9.744}, "sites": [["Sr", "4c", 0, 0.2522, 0.25], ["Cu", "4c", 0, 0.5292, 0.25], ["Sc", "4a", 0, 0, 0], ["S", "4c", 0, 0.9275, 0.25], ["S", "8f", 0, 0.3679, 0.5587]], "relaxed_in": "r²SCAN", "starting_structure": "a calculated one, made by putting other elements into a structure from the Materials Project or the Crystallography Open Database and relaxing it with the learned potential PET-OMat"}, "values": {"electron_frohlich_coupling": 1.6, "electron_polaron_binding_meV": 58, "electron_polaron_mass_m_e": 1.1, "hole_frohlich_coupling": 1.61, "hole_polaron_binding_meV": 58, "hole_polaron_mass_m_e": 0.99, "mean_longitudinal_polar_phonon_meV": 36}, "ground_state": {"method": "r²SCAN", "program": "dft", "energy_above_hull_meV_per_atom": 0, "magnetic_order": "none"}, "notes_on_the_results": {"notes": ["ε∞ is 6.82 and ε₀ is 17.5, and 1/ε∞ − 1/ε₀, as a mean over directions, is 0.0892. The longitudinal polar modes that screen most lie between 22 and 43 meV.", "Electrons, at the zone-boundary point k = (0, 1, 0): the conductivity mass is 0.77, and α uses ⟨√m⟩² = 0.82. Summed over the polar modes, α is 1.60, and with a mean phonon of 36 meV the length √(ħ/2mω) is 11.4 Å. The polaron is bound by 58.4 meV, and its mass is 1.1.", "Holes, at Γ: the conductivity mass is 0.68, and α uses ⟨√m⟩² = 0.82. Summed over the polar modes, α is 1.61, and with a mean phonon of 36 meV the length √(ħ/2mω) is 11.5 Å. The polaron is bound by 58.3 meV, and its mass is 0.99. With the band's anisotropy, the coupling is taken to add to the polaron's mass as α = 1.98 would in a round band. By direction and band, the masses run from about 0.31 to 1.9 or more, so one mass stands for them only roughly.", "With so narrow a calculated gap, ε∞ and a light band's mass can be far off, and the polarons' values with them."]}, "run_times": {"this_property": ["r²SCAN DFPT Γ-point phonons, permittivity and Born charges with their ground state (12 atoms, 96 k-points, further k-points of its own for the field's response): 53 s on 16 vCPUs (AMD EPYC).", "r²SCAN single point with band energies, 4 runs (12 atoms, 48 k-points): from 9 s (bands at 7 k-points) to 18 s (bands at 56 k-points) on 4 vCPUs (AMD EPYC), summing to 53 s.", "Together these used 18 vCPU-minutes."]}}